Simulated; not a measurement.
{"formula": "K2MgPuS4", "space_group": "P2/m", "property": "effective masses", "method": {"name": "r²SCAN without spin–orbit coupling or phonons, as the bare bands' conductivity masses, averaged over each edge's carriers at 300 K", "program": "The DFT code and BoltzTraP2 26.3.1", "known_error": "We have no test on magnets or on bands as narrow as its electrons', whose masses depend strongly on the functional, and whose real carriers often hop as small polarons."}, "notes": ["A carrier's mass is the harmonic mean over directions.", "The distance to the next band is the least at one k-point, among the states within 0.1 eV of the edge.", "A density-of-states mass is that of one band with both spins which would hold as many carriers.", "The moments are held in their order, which a real crystal may have lost at 300 K. Another order, even of nearly the same energy, can halve or double a heavy mass.", "Values are capped at 50 mₑ. A heavier mass is only rough, and the interpolation's noise can make it far too light.", "In reality an actinide's 5f bands are much changed by spin–orbit coupling and by correlation, which are left out, so the figures for any edge that is made of them are only a rough guide.", "Coordinates of k are in the reciprocal axes of the conventional cell.", "The remaining notes are on the crystal's structure and ground state.", "A partly filled 5f shell has several states in r²SCAN, and a calculation can end in one that is up to 0.1 eV per atom above the lowest, with another gap and another ranking of the magnetic orders.", "r²SCAN puts the filled 5f levels of plutonium too high and the empty ones too low, so the real gap may be much wider than r²SCAN's.", "r²SCAN can choose the wrong magnetic order, or give one to a crystal that really has none."], "caution": "Some of these results are doubtful; see the notes after them.", "values": {"electron_mass_mₑ": 3.7, "electron_masses_by_direction_mₑ": {"along a": 2.3, "along b": 2.9, "normal to the ab plane": "over 50"}, "electron_density_of_states_mass_mₑ": 3.3, "effective_density_of_conduction_states_at_300_K_per_cm3": 1.5e+20, "conduction_bottom_at": "zone-boundary point k = (0, 0.5, 0.5)", "distance_to_the_next_conduction_band_of_its_spin_eV": 0.04, "distance_to_the_conduction_bottom_of_the_other_spin_eV": 1.37, "hole_mass_mₑ": 1.1, "hole_masses_by_direction_mₑ": {"along b": 0.41, "at 4° from a": 4.0, "at 4° from the normal to the ab plane": 25}, "hole_density_of_states_mass_mₑ": 1.7, "effective_density_of_valence_states_at_300_K_per_cm3": 5.7e+19, "valence_top_at": "zone-boundary point k = (0.5, 0, −0.5)", "distance_to_the_next_valence_band_of_its_spin_eV": 0.0, "distance_to_the_valence_top_of_the_other_spin_eV": 0.61}, "structure": {"cell": {"a": 6.736, "b": 4.037, "c": 7.64, "beta": 107.69}, "sites": [["K", "1a", 0, 0, 0], ["K", "1e", 0.5, 0.5, 0], ["Mg", "1f", 0, 0.5, 0.5], ["Pu", "1g", 0.5, 0, 0.5], ["S", "2m", 0.2327, 0, 0.6953], ["S", "2n", 0.2642, 0.5, 0.3008]], "relaxed_in": "r²SCAN", "starting_structure": "a calculated one from the Alexandria database"}, "ground_state": {"method": "r²SCAN", "program": "dft", "energy_above_hull_meV_per_atom": 27, "magnetic_order": "ferromagnetic", "kind_of_order_is_decided_in_this_method": false}, "notes_on_the_results": {"notes": ["Electrons, whose edge lies at the zone-boundary point k = (0, 0.5, 0.5): 2.30 mₑ along a, 2.86 along b and over 52 normal to the ab plane, with a harmonic mean of 3.73. Their density-of-states mass, that of one band with both spins which would hold as many carriers as all their valleys do, is 3.27 mₑ. At the edge's own wavevector, the next band of its spin lies 0.22 eV higher. Among the states within 0.1 eV of the edge, that vertical distance falls to about 0.04 eV. The other spin's edge lies about 1.37 eV higher.", "The gap of these bands, 0.59 eV, is well under HSE06's, 1.66, so their edges may be other states than the real ones, or have other shapes.", "The remaining notes are on the crystal's structure and ground state.", "The ground state's moments on plutonium are the spins alone, without the orbital moments that spin–orbit coupling brings. The real moments on plutonium, and their order, may be quite different, or they may vanish.", "The magnetic order is undecided, since the lowest states are too close to rank with confidence."]}, "run_times": {"this_property": ["r²SCAN single point with band energies, 5 runs (8 atoms, 200 k-points, spin-polarised): from 16 s (bands at 260 k-points) to 27 s (bands at 320 k-points) on 16 vCPUs, summing to 1.8 min.", "BoltzTraP2, band interpolation and Boltzmann transport (8 atoms, 6 bands, 587 irreducible k-points): 6 s on 4 vCPUs (AMD EPYC).", "Together these used 29 vCPU-minutes."]}}